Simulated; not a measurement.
{"formula": "Ba2Ni3F10", "space_group": "C2/m", "property": "refractive index and optical absorption", "method": {"name": "r²SCAN+U by independent particles, moved to HSE06's gap, without excitons, local fields, phonons or spin–orbit coupling", "program": "dft", "known_error": "We have no test on magnets, and in our tests on 54 other crystals with direct gaps over 1.2 eV, it missed the refractive index measured below the gap by 3% on average."}, "notes": ["In a magnet one shift for all transitions is crude, and those within an ion's own shell, which colour many such crystals, are missing.", "The onsets share the error of HSE06's gap. In our tests on 44 magnetic insulators of 3d metals, HSE06 missed the measured gap, mostly an edge of absorption, by 0.7 eV on average, and was usually too wide.", "The remaining notes are on the crystal's structure and ground state.", "In our tests on five chlorides and bromides, the gap in r²SCAN with a U was up to 1.5 eV too narrow. We have tested no fluoride, whose gap may be several eV too narrow.", "r²SCAN+U can choose the wrong magnetic order, or give one to a crystal that really has none."], "values": {"refractive_index_at_long_wavelengths": 1.57, "electronic_permittivity": 2.47, "refractive_index_at_589_nm": 1.58, "birefringence_at_long_wavelengths": 0.007, "birefringence_at_589_nm": 0.007, "abbe_number": 76, "onset_of_direct_absorption_at_1_per_μm_eV": 6.28, "onset_above_band_gap_eV": 0.15, "onset_of_direct_absorption_at_10_per_μm_eV": 6.81, "direct_absorption_at_589_nm_per_μm": 0, "efficiency_of_an_ideal_solar_cell_0.5_μm_thick_by_direct_absorption_percent": 0.0}, "structure": {"cell": {"a": 18.574, "b": 5.948, "c": 7.811, "beta": 111.76}, "sites": [["Ba", "4i", 0.1146, 0, 0.7213], ["Ba", "4i", 0.2181, 0, 0.3145], ["Ni", "4g", 0, 0.2465, 0], ["Ni", "4i", 0.3225, 0, 0.9811], ["Ni", "4i", 0.4258, 0, 0.5398], ["F", "4e", 0.25, 0.25, 0], ["F", "4h", 0, 0.2729, 0.5], ["F", "4i", 0.0171, 0, 0.1839], ["F", "4i", 0.2631, 0, 0.7155], ["F", "4i", 0.3669, 0, 0.2565], ["F", "4i", 0.4798, 0, 0.8155], ["F", "8j", 0.1119, 0.2408, 0.0293], ["F", "8j", 0.1492, 0.2609, 0.4741]], "relaxed_in": "r²SCAN+U (U = 2.4 eV on Ni)", "starting_structure": "a measured one from the Crystallography Open Database"}, "ground_state": {"method": "r²SCAN+U", "program": "dft", "energy_above_hull_meV_per_atom": 0, "magnetic_order": "antiferromagnetic"}, "notes_on_the_results": {"notes": ["Every transition is moved up by 1.16 eV, which makes the least direct gap 6.18 eV, as in HSE06. The band gap in HSE06 is 6.13 eV, and without phonons nothing is absorbed between the two.", "The transition across r²SCAN+U's least direct gap is forbidden or nearly so: its Kane energy 2|p|²/m is under 0.01 eV. The first transition at that point whose mean Kane energy is 1 eV or more lies 2.66 eV higher.", "Some polarisation reaches 1 per μm at 6.26 eV, and at 6.42 eV all of them do, a spread of 0.16 eV. The first polarisation lies along b and the last at 7° from a, 90° apart. In between, the strongest absorption falls back to 1.7 per μm, at 6.37 eV.", "Up to 13 eV, the mean ε₂, smoothed, has peaks of 0.45 at 7.3 eV and 2.3 at 11.6 eV."]}, "run_times": {"this_property": ["HSE06 single point with band energies (60 atoms, 9 k-points, bands at 3 k-points, spin-polarised): 2.1 min on 32 vCPUs (AMD EPYC).", "r²SCAN+U single point with independent-particle optics (60 atoms, 64 k-points, 273 empty bands, spin-polarised): 43 min on 32 vCPUs (AMD EPYC).", "r²SCAN+U single point with independent-particle optics (60 atoms, 64 k-points, 1 k-point for the optics, 210 empty bands, spin-polarised): 5.3 min on 16 vCPUs (AMD EPYC).", "Together these used 25 vCPU-hours."]}}